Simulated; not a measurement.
{"formula": "TiFePd14", "space_group": "P4/mmm", "property": "magnetic ground state among collinear orders", "method": {"name": "r²SCAN", "program": "dft", "known_error": "On metals of V to Ni other than oxides and halides in our tests, it told rightly whether a magnet has a net moment or is an antiferromagnet in 82 of 96, made strong magnets' net moments 14% too large on average, and gave moments to 13 of 22 that have no magnetic order. Its competing phases and elements may have used any of our builds. Put on one zero, their energies agreed within 0.13 meV per atom in nine of ten, but about one magnetic run in fifty ended in another state."}, "notes": ["The moments are spins alone, and a site's is that within a sphere whose radius is about 0.4 of its atom's shortest bond.", "A label such as Pd1 counts that element's sites, in the structure's order.", "Moments that are too large can reverse the polarisation's sign, as they do in iron.", "r²SCAN puts the magnetic metals Cr, Fe and Co too low in energy beside many of their compounds, so one that has been made can seem unstable, most of all where that element is among its competing phases.", "In our tests r²SCAN made most magnetic metals' net moments too large, a few by over half. A weak moment can be several times too large, and even a large one may not be real."], "caution": "Some of these results are doubtful; see the notes after them.", "values": {"magnetic_order": "ferromagnetic", "kind_of_order_is_decided_in_this_method": true, "net_moment_μB_per_formula_unit": 5.29, "magnetisation_T": 0.26, "site_moments_μB": {"Ti": -0.2, "Fe": 3.58, "Pd1": 0.05, "Pd2": 0.09, "Pd3": 0.18, "Pd4": 0.18, "Pd5": 0.17}, "spin_polarisation_at_fermi_level_percent": -34, "list_of_orders": [{"order": "parallel spins", "energy_meV_per_magnetic_atom": 0}, {"order": "spins opposed in none of the Fe–Fe pairs at 5.52 Å and half at 7.75 Å", "energy_meV_per_magnetic_atom": 12.5}, {"order": "spins opposed in none of the Fe–Fe pairs at 5.52 Å and all at 7.75 Å", "energy_meV_per_magnetic_atom": 27}, {"order": "spins opposed in all of the Fe–Fe pairs at 5.52 Å and none at 7.75 Å", "energy_meV_per_magnetic_atom": 34}]}, "structure": {"cell": {"a": 5.523, "c": 7.748}, "sites": [["Ti", "1a", 0, 0, 0], ["Fe", "1c", 0.5, 0.5, 0], ["Pd", "1b", 0, 0, 0.5], ["Pd", "1d", 0.5, 0.5, 0.5], ["Pd", "2e", 0, 0.5, 0.5], ["Pd", "2f", 0, 0.5, 0], ["Pd", "8r", 0.2496, 0.2496, 0.2416]], "relaxed_in": "r²SCAN", "starting_structure": "a calculated one from the Alexandria database"}, "ground_state": {"method": "r²SCAN", "program": "dft", "energy_above_hull_meV_per_atom": 26}, "notes_on_the_results": {"notes": ["By their coarse meshes of k-points, the list's energies can be several meV off.", "The polarisation is averaged over about 0.1 eV, and is negative since it favours the minority spin.", "This is the lowest state found from eight collinear starts. The list's distances and energies, per Fe, are from rougher runs with fewer k-points, on the structure relaxed from parallel spins. With the full k-points, and relaxed only where that promised a gain, the best other state of short period (spins opposed in none of the pairs at 5.52 Å and all at 7.75 Å) lies 33 meV per Fe higher. An order that turns over less often, as with two layers up and two down, or unevenly, as with one spin in four, lies closer to parallel spins, at +17.4 meV per Fe with the full k-points, but isn't counted as the best other state. The list leaves out further states, from +40 up."]}}